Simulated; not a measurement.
{"formula": "Ge2SeS", "space_group": "P2_1/m", "property": "band gap under pressure", "method": {"name": "r²SCAN+rVV10, from cells of slightly less and more volume with the shape and atoms relaxed, at 0 K", "program": "dft", "known_error": "In our tests of r²SCAN on nine mostly stiff crystals without moments, the gap's dE/d ln V was on average 1.0 eV from the measured one and its dE/dP 7 meV per GPa, though a soft crystal's error per GPa can be many times that."}, "notes": ["Its molecules, chains or layers are only weakly bound to one another, so the modulus, and any slope per GPa, is rough.", "The remaining notes are on the crystal's structure and ground state.", "The gap in r²SCAN+rVV10 is typically 20 to 30% too narrow, by our tests."], "values": {"gap_slope_with_pressure_meV_per_GPa": -53.5, "gap_slope_with_log_volume_eV": 1.42, "least_direct_gap_slope_with_log_volume_eV": 1.42, "hydrostatic_bulk_modulus_GPa": 26.5}, "structure": {"cell": {"a": 4.499, "b": 3.708, "c": 10.725, "beta": 90.54}, "sites": [["Ge", "2e", 0.1103, 0.25, 0.3669], ["Ge", "2e", 0.3631, 0.25, 0.8847], ["Se", "2e", 0.5082, 0.25, 0.6536], ["S", "2e", 0.9856, 0.25, 0.1462]], "relaxed_in": "r²SCAN+rVV10", "starting_structure": "an ordered model of a disordered alloy, made by putting other elements into a structure from the Materials Project or the Crystallography Open Database and relaxing it with the learned potential PET-OMat"}, "ground_state": {"method": "r²SCAN+rVV10", "program": "dft", "energy_above_hull_meV_per_atom": 30, "band_gap_eV": 1.21, "magnetic_order": "none"}, "notes_on_the_results": {"notes": ["With 2% less and more volume (steps of 0.02 in ln V), and the shape and atoms relaxed, the pressure changes by +0.57 and −0.49 GPa, which is a bulk modulus of 26.5 GPa. Each 1% of volume changes a by 0.56%, b by 0.00% and c by 0.44%, and the angles too.", "The r²SCAN+rVV10 gap changes by −26 meV when squeezed and by +30 meV when stretched, so dE/d ln V is 1.42 eV and dE/dP is −53.5 meV per GPa.", "The gap stays direct, so the least direct gap has nearly the same slope."]}, "run_times": {"this_property": ["r²SCAN+rVV10 relaxation in a fixed cell, 7 runs (8 atoms, 200 k-points): from 7 s (1 step) to 19 s (7 steps) on 16 vCPUs (AMD EPYC), summing to 95 s.", "r²SCAN+rVV10 single point with band energies, 3 runs (8 atoms, 60 k-points, bands at 57 k-points): 10 to 11 s each on 4 vCPUs, summing to 32 s.", "Together these used 27 vCPU-minutes."]}}